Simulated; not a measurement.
{"material": "amorphous SiO₂/largely crystalline HfO₂ with an oxide layer of 50% Eu and 50% Nb", "family": "dipole layers between amorphous silica and largely crystalline hafnia", "design": {"dopant": "Eu", "codopant": "Nb", "share": 50}, "added_cations_1e14_per_cm2": {"Eu": 3.63, "Nb": 3.63}, "method": "Learned potentials made this structure. NEP89 quenched the two films, and PET-MAD relaxed them, and then, with every mass set to 25 u, melted the middle of the stack at 5000 K, held it at 3200 K for 4.5 ps, cooled it to 1400 K in 9 ps and then to 100 K, and relaxed it. r²SCAN in VASP at 420 eV (PAW, Γ point, dipole correction) then relaxed it for up to 12 steps, towards 0.12 eV/Å. Atoms tagged 0 stayed where the potentials put them, and those tagged 2 moved as one body. A threshold shift is the vacuum step of a blank, which is the same stack with a layer of HfO₂, less this stack's. The learned potential is poor for open 4f shells, so it melted Y in place of Eu, and only the DFT relaxation tells the two apart. There Eu is trivalent, with its 4f electrons held in the core, so their levels are left out of the gap. Our DFT code has no PAW file of Eu, Gd or Yb with 4f in the core, so VASP calculated these cells. The undoped ones are our DFT code's.", "check_against_measurements": "This method missed its check: for six elements, differences between mean shifts were 0.32 V off, where 0.25 was allowed and predicting no change gives 0.44. That supports a large change's direction, and not its size. The other quantities are unchecked. No measured shift was compared for Eu. No measured shift was compared for Nb.", "limits": "There is no silicon channel, gate metal or fixed charge, and the layer was put at the interface by hand. The potentials have no explicit long-range electrostatics. PET-MAD's energies favour large dipoles more than r²SCAN's do, so it probably exaggerates differences between layers. The slab's free faces can set its gap. The melt's height is fixed by an assumed volume for each oxide, which the added thickness mostly repeats.", "note": "This is one small glass. Its step scatters from glass to glass by 0.6 to 1.2 V, depending on the layer, so only the mean of many is a prediction. A state's shares are of its weight inside VASP's PAW spheres, and another division would give other shares.", "zero_of_the_shifts": "The blank only adds HfO₂ to HfO₂, which should shift nothing, yet its vacuum step lies 0.26 ± 0.05 V from that of the stack with no layer, for an unknown cause. So the zero of these shifts is unsure by about that much, and those from the blank were mostly more negative than the measured ones. This layer's mean shift is negative from the blank and positive from the stack with no layer, so the calculation doesn't show which way it moves a threshold.", "threshold_shift_of_all_cells_V": {"mean": -0.213, "standard_error": 0.067, "cells": 127, "mean_from_the_stack_with_no_layer": 0.052}, "r2SCAN": {"vacuum_step_hafnia_less_silica_eV": -1.473, "slab_gap_eV": 3.651, "highest_filled_state_shares": {"O": 0.88, "Si": 0.0, "Hf": 0.0, "Nb": 0.08, "Eu": 0.04}, "lowest_empty_state_shares": {"O": 0.13, "Si": 0.0, "Hf": 0.03, "Nb": 0.8, "Eu": 0.04}, "threshold_shift_V": 0.244, "largest_force_left_eV_per_angstrom": 0.31, "dopants": {"Eu": {"effective_coordination_number": 5.51, "oxygen_bond_angstrom": 2.307, "share_of_its_oxygens_on_Si": 0.3, "share_of_its_oxygens_on_Hf": 0.45}, "Nb": {"effective_coordination_number": 4.38, "oxygen_bond_angstrom": 1.918, "share_of_its_oxygens_on_Si": 0.18, "share_of_its_oxygens_on_Hf": 0.35}}, "Si_O_Si_bridges": 45, "oxygens_on_one_Si": 6, "O_O_bonds": 0}, "structure_from_the_learned_potentials": {"cell_angstrom": [10.5, 10.5, 30.0], "elements": "O Si O O Si Si O O O O O Si O Si O Si O O Si O O O O Si Si O Si O Si O Si O O O Si Si O O Si O O O Si O Si O Si Si Si O O O Si Si O O O Si O O O O O O O Si O O O O O O O O O Hf Hf O O O O O O O O Hf O O O O O O O Hf O O O O O O Hf Hf O O O O Hf O Hf Hf O O O Hf Hf O O O O Hf O O O Hf O Hf O O O Hf Hf Hf O Hf O Hf O Hf Hf Hf Hf O O Hf O O O O O O Nb O O Eu O Eu O Nb O Nb Eu O O Eu Nb O O O", "tags": "100000110010011000101101101111001010101110010001001100001110001000001010212211122222122112221212211112211111122111121221112122222222221111221111111111111111111111111111", "positions_angstrom": [[8.41, 9.375, 9.836], [5.124, 1.172, 6.428], [5.323, 3.706, 8.766], [8.865, 1.651, 6.131], [7.66, 2.62, 6.65], [10.136, 1.412, 7.102], [7.128, 1.434, 13.203], [3.074, 2.932, 12.105], [8.237, 4.099, 6.398], [4.528, 6.225, 8.772], [8.381, 1.892, 15.37], [8.641, 9.618, 8.258], [7.549, 8.554, 5.407], [3.252, 1.316, 11.944], [5.566, 4.417, 12.698], [0.167, 6.698, 8.792], [8.772, 8.165, 7.556], [3.753, 8.69, 9.234], [2.836, 9.982, 9.6], [9.89, 0.076, 7.98], [9.717, 4.04, 10.444], [3.596, 0.598, 10.519], [0.75, 8.021, 7.996], [8.447, 6.977, 13.206], [6.855, 1.784, 14.834], [2.434, 0.303, 8.292], [7.266, 8.755, 10.818], [7.834, 7.755, 11.918], [2.324, 3.945, 11.067], [3.461, 4.675, 10.253], [5.025, 7.752, 8.817], [9.002, 6.321, 5.588], [6.185, 1.83, 10.543], [10.246, 2.674, 8.13], [0.607, 0.207, 11.346], [6.013, 2.256, 8.963], [9.957, 10.114, 12.245], [3.163, 4.462, 7.369], [0.021, 2.791, 9.74], [1.242, 4.918, 11.763], [6.592, 9.983, 11.651], [3.552, 1.296, 6.048], [1.809, 5.321, 7.067], [1.797, 0.749, 12.383], [9.44, 5.14, 6.616], [1.423, 5.681, 8.62], [2.34, 0.419, 6.682], [10.246, 5.36, 11.297], [8.935, 7.883, 5.948], [7.305, 10.165, 7.534], [1.436, 9.665, 10.385], [5.752, 2.86, 15.183], [4.047, 4.688, 8.761], [1.264, 8.144, 6.447], [5.156, 1.198, 8.066], [0.493, 4.634, 6.346], [6.175, 7.994, 9.916], [6.118, 0.996, 11.946], [10.324, 1.382, 10.505], [9.471, 5.82, 8.094], [0.996, 1.225, 6.277], [10.416, 8.448, 5.544], [9.382, 5.776, 12.586], [2.024, 6.709, 6.2], [6.22, 2.295, 5.938], [6.49, 9.203, 6.486], [7.465, 2.416, 8.254], [5.609, 8.139, 7.341], [10.308, 6.719, 10.361], [2.268, 9.375, 6.16], [1.605, 3.037, 9.936], [5.518, 10.246, 5.751], [4.392, 4.986, 24.543], [5.62, 4.939, 20.923], [6.876, 10.234, 22.776], [8.351, 3.235, 24.162], [9.379, 6.562, 20.432], [2.239, 5.177, 17.165], [2.555, 9.028, 20.712], [1.626, 3.231, 22.777], [4.394, 8.483, 24.54], [6.873, 3.236, 22.78], [9.598, 3.243, 22.575], [4.394, 1.484, 24.54], [0.266, 6.652, 18.969], [5.761, 4.986, 23.07], [4.351, 10.237, 22.583], [2.741, 10.34, 18.432], [5.606, 3.129, 18.912], [1.626, 6.731, 22.779], [1.952, 1.479, 24.59], [9.646, 1.487, 24.529], [5.527, 1.413, 20.943], [0.512, 4.982, 23.062], [8.275, 1.55, 20.969], [7.206, 8.486, 24.591], [1.951, 4.979, 24.592], [0.323, 1.552, 20.859], [5.246, 8.464, 20.778], [1.247, 8.516, 17.107], [1.547, 1.612, 19.138], [0.516, 8.481, 23.06], [4.347, 6.737, 22.584], [5.345, 0.24, 18.502], [0.308, 10.334, 19.0], [0.284, 3.423, 18.874], [6.91, 1.394, 19.463], [2.896, 3.26, 18.813], [1.739, 10.442, 16.573], [0.516, 1.481, 23.059], [7.206, 1.484, 24.59], [0.772, 6.505, 15.176], [4.668, 1.05, 12.711], [9.442, 10.38, 20.455], [4.202, 3.2, 20.472], [1.952, 8.483, 24.59], [7.948, 10.228, 19.208], [6.875, 6.734, 22.78], [1.628, 10.232, 22.774], [1.678, 5.118, 19.219], [5.127, 5.422, 15.602], [8.203, 2.852, 18.827], [9.644, 4.987, 24.536], [9.487, 3.197, 20.492], [9.646, 8.483, 24.531], [8.352, 6.733, 24.164], [4.346, 3.24, 22.585], [9.599, 6.736, 22.575], [7.204, 4.984, 24.593], [3.097, 3.23, 24.169], [8.352, 10.233, 24.16], [5.763, 1.484, 23.069], [9.602, 10.235, 22.575], [3.098, 10.231, 24.166], [8.304, 4.775, 20.707], [7.01, 4.874, 19.126], [3.035, 1.474, 20.575], [4.446, 6.604, 20.317], [3.098, 6.731, 24.169], [5.764, 8.485, 23.068], [4.087, 10.179, 20.384], [3.181, 3.381, 15.478], [0.328, 4.969, 20.922], [1.372, 8.482, 19.225], [7.772, 4.79, 17.222], [2.794, 6.948, 19.196], [6.456, 0.29, 15.488], [3.102, 4.951, 20.662], [9.305, 8.166, 14.014], [7.791, 6.758, 19.31], [4.599, 4.348, 14.129], [0.249, 3.819, 15.293], [0.172, 9.955, 15.309], [4.34, 4.08, 17.233], [2.922, 5.272, 13.846], [8.989, 10.394, 13.988], [5.268, 5.838, 18.521], [5.141, 10.107, 16.709], [7.42, 6.463, 14.287], [1.789, 4.768, 15.351], [6.89, 6.603, 16.336], [8.887, 7.679, 16.682], [3.562, 10.456, 15.774], [9.402, 3.198, 16.88], [10.377, 7.982, 15.76], [1.0, 1.643, 17.124], [10.311, 8.464, 20.787], [5.471, 8.379, 16.724]]}, "structure_after_r2SCAN": {"cell_angstrom": [10.5, 10.5, 30.0], "elements": "O Si O O Si Si O O O O O Si O Si O Si O O Si O O O O Si Si O Si O Si O Si O O O Si Si O O Si O O O Si O Si O Si Si Si O O O Si Si O O O Si O O O O O O O Si O O O O O O O O O Hf Hf O O O O O O O O Hf O O O O O O O Hf O O O O O O Hf Hf O O O O Hf O Hf Hf O O O Hf Hf O O O O Hf O O O Hf O Hf O O O Hf Hf Hf O Hf O Hf O Hf Hf Hf Hf O O Hf O O O O O O Nb O O Eu O Eu O Nb O Nb Eu O O Eu Nb O O O", "tags": "100000110010011000101101101111001010101110010001001100001110001000001010212211122222122112221212211112211111122111121221112122222222221111221111111111111111111111111111", "positions_angstrom": [[8.396, 9.358, 9.832], [5.124, 1.172, 6.428], [5.323, 3.706, 8.766], [8.865, 1.651, 6.131], [7.66, 2.62, 6.65], [10.136, 1.412, 7.102], [7.145, 1.222, 13.184], [3.087, 2.9, 12.05], [8.237, 4.099, 6.398], [4.528, 6.225, 8.772], [8.494, 1.467, 15.3], [8.641, 9.618, 8.258], [7.549, 8.554, 5.407], [3.249, 1.283, 11.941], [5.901, 3.955, 12.556], [0.167, 6.698, 8.792], [8.772, 8.165, 7.556], [3.753, 8.69, 9.234], [2.836, 9.974, 9.596], [9.89, 0.076, 7.98], [9.697, 3.974, 10.364], [3.597, 0.586, 10.512], [0.75, 8.021, 7.996], [8.398, 6.809, 13.124], [6.935, 1.484, 14.83], [2.434, 0.303, 8.292], [7.238, 8.74, 10.797], [7.84, 7.851, 11.993], [2.31, 3.927, 11.054], [3.437, 4.683, 10.248], [5.025, 7.752, 8.817], [9.002, 6.321, 5.588], [6.201, 1.809, 10.525], [10.246, 2.674, 8.13], [0.617, 0.159, 11.343], [6.013, 2.256, 8.963], [9.977, 10.011, 12.206], [3.163, 4.462, 7.369], [0.034, 2.735, 9.726], [1.174, 4.85, 11.756], [6.467, 9.941, 11.547], [3.552, 1.296, 6.048], [1.809, 5.321, 7.067], [1.795, 0.718, 12.38], [9.44, 5.14, 6.616], [1.423, 5.681, 8.62], [2.34, 0.419, 6.682], [10.185, 5.273, 11.23], [8.935, 7.883, 5.948], [7.305, 10.165, 7.534], [1.448, 9.627, 10.376], [5.965, 2.669, 15.204], [4.047, 4.688, 8.761], [1.264, 8.144, 6.447], [5.156, 1.198, 8.066], [0.493, 4.634, 6.346], [6.197, 7.903, 9.91], [6.102, 0.967, 11.92], [10.338, 1.332, 10.5], [9.471, 5.82, 8.094], [0.996, 1.225, 6.277], [10.416, 8.448, 5.544], [9.151, 5.557, 12.42], [2.024, 6.709, 6.2], [6.22, 2.295, 5.938], [6.49, 9.203, 6.486], [7.465, 2.416, 8.254], [5.609, 8.139, 7.341], [10.296, 6.678, 10.362], [2.268, 9.375, 6.16], [1.613, 3.005, 9.919], [5.518, 10.246, 5.751], [4.782, 4.454, 24.281], [5.995, 4.431, 20.679], [7.266, 9.703, 22.514], [8.741, 2.703, 23.9], [9.724, 6.043, 20.189], [2.416, 4.636, 16.922], [3.0, 8.663, 20.089], [2.016, 2.7, 22.515], [4.784, 7.952, 24.278], [7.263, 2.704, 22.518], [9.988, 2.712, 22.313], [4.784, 0.953, 24.278], [0.562, 6.09, 18.679], [6.151, 4.454, 22.808], [4.741, 9.705, 22.321], [3.259, 10.284, 17.716], [5.959, 2.622, 18.677], [2.016, 6.2, 22.517], [2.342, 0.948, 24.328], [10.036, 0.955, 24.267], [5.963, 0.937, 20.724], [0.903, 4.45, 22.8], [8.68, 1.004, 20.697], [7.596, 7.954, 24.329], [2.341, 4.448, 24.33], [0.733, 1.043, 20.586], [5.644, 7.907, 20.603], [1.577, 8.163, 16.823], [1.942, 1.154, 18.814], [0.906, 7.949, 22.798], [4.738, 6.205, 22.322], [5.704, -0.313, 18.455], [0.839, 9.832, 18.722], [0.645, 2.919, 18.685], [7.312, 0.86, 19.188], [3.237, 2.8, 18.583], [1.874, 10.117, 16.151], [0.906, 0.949, 22.797], [7.597, 0.952, 24.328], [0.857, 6.051, 15.06], [4.665, 1.044, 12.705], [9.915, 9.885, 20.163], [4.576, 2.67, 20.22], [2.342, 7.951, 24.328], [8.468, 9.781, 18.87], [7.265, 6.203, 22.518], [2.019, 9.7, 22.512], [2.017, 4.569, 19.004], [5.296, 5.184, 15.442], [8.529, 2.407, 18.615], [10.034, 4.455, 24.274], [9.847, 2.667, 20.254], [10.036, 7.951, 24.269], [8.742, 6.201, 23.902], [4.736, 2.708, 22.323], [9.989, 6.204, 22.313], [7.594, 4.453, 24.331], [3.487, 2.699, 23.907], [8.742, 9.701, 23.898], [6.153, 0.952, 22.807], [9.992, 9.704, 22.313], [3.488, 9.699, 23.904], [8.693, 4.265, 20.461], [7.365, 4.339, 18.912], [3.454, 0.945, 20.243], [4.79, 6.073, 20.091], [3.488, 6.199, 23.907], [6.154, 7.953, 22.806], [4.616, 9.704, 20.201], [3.448, 3.028, 15.07], [0.706, 4.472, 20.688], [1.676, 7.868, 18.867], [8.045, 4.419, 17.006], [3.101, 6.38, 18.982], [6.403, 0.054, 15.491], [3.49, 4.416, 20.425], [9.537, 7.757, 13.848], [8.113, 6.258, 19.124], [4.804, 4.141, 13.921], [0.503, 3.357, 14.879], [0.194, 9.605, 15.148], [4.667, 3.614, 16.956], [3.14, 5.118, 13.611], [8.856, 9.953, 13.907], [5.624, 5.373, 18.31], [4.948, 9.788, 16.593], [7.338, 6.487, 14.244], [1.991, 4.401, 15.056], [6.985, 6.393, 16.409], [9.057, 7.421, 16.594], [3.592, 9.986, 15.202], [9.719, 2.794, 16.613], [10.536, 7.617, 15.596], [1.182, 1.29, 16.851], [10.726, 7.943, 20.497], [5.287, 8.042, 16.636]]}, "run_times": ["melt and quench of 2 cells with the learned potential PET-MAD, 64 runs (168 atoms): 2,501 to 6,194 s each on 4 vCPUs (AMD EPYC, Intel Xeon).", "r²SCAN relaxation in VASP, 128 runs (168 atoms): 1,434 to 18,487 s each on 16 vCPUs (AMD EPYC, Intel Xeon).", "HSE06 single point in VASP, 4 runs (168 atoms): 1,682 to 2,807 s each on 16 vCPUs (AMD EPYC, Intel Xeon)."]}